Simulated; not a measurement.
{"formula": "ZnNi2O3(O2)", "space_group": "C2/m", "property": "surface energy and work function", "of": {"face": "(2 0 -1)", "termination": "O, with Ni at 0.43 Å beneath it as cut"}, "method": {"name": "r²SCAN on a slab", "program": "dft", "known_error": "In our r²SCAN tests on four faces of Fe and Ni, work functions were 0.25 to 1.0 eV too low, and Fe's mean surface energy matched measurement; other magnets' are untested."}, "notes": ["The slab was started in the crystal's magnetic order, and no other was tried at the face.", "The surface stress is rough: in our test on one face of a metal, it went from 0.8 to 1.9 N/m with the mesh and the thickness.", "The moments are sizes, for each element's outermost atoms, however deep those lie. Each is within a sphere whose radius is about 0.4 of its atom's shortest bond, so a change in that bond at the face changes the value by that alone.", "The cut breaks 7.5 Ni–O (1.96 Å) bonds per nm², for the two new faces together.", "The slab's atoms weren't shaken in DFT, so any distortion that orders the orbitals at the face may have been missed. In our tests with a U on six faces whose ions have a choice of orbitals, shaking lowered two surface energies, by 12 and 23%.", "The slab is bare and stoichiometric. A learned potential (PET-OMat) chose its cut and starting positions, from which r²SCAN relaxed it. A reconstruction may have been missed, and no other thickness was tried.", "The remaining notes are on the crystal's structure and ground state.", "r²SCAN can give a metal moments that are too large, or that the real one lacks, and can choose the wrong order."], "caution": "Some of these results are doubtful; see the notes after them.", "values": {"surface_energy_J_per_m2": 0.48, "work_function_eV": 5.87, "tensile_surface_stress_averaged_over_directions_N_per_m": 0.8, "outer_atoms_move_out_from_slab_middle_A": {"O": -0.05}, "moment_within_spheres_of_topmost_atoms_μB": {"Ni": 1.15}, "their_moment_within_spheres_in_the_crystal_μB": {"Ni": 1.18}}, "structure": {"cell": {"a": 12.643, "b": 2.989, "c": 10.974, "beta": 125.07}, "sites": [["Zn", "4i", 0.0285, 0, 0.1734], ["Ni", "4i", 0.2478, 0, 0.6096], ["Ni", "4i", 0.2617, 0, 0.8932], ["O", "4i", 0.1488, 0.5, 0.6202], ["O", "4i", 0.1552, 0.5, 0.7482], ["O", "4i", 0.1507, 0, -0.0355], ["O", "4i", 0.1549, 0, 0.397], ["O", "4i", 0.3653, 0, 0.8185]], "relaxed_in": "r²SCAN", "starting_structure": "a calculated one from the Alexandria database", "slab": {"atoms": 64, "thickness_A": 12.6, "surface_cell": {"a": 5.98, "b": 9.15, "gamma": 78.7}}}, "ground_state": {"method": "r²SCAN", "program": "dft", "energy_above_hull_meV_per_atom": 140, "magnetic_order": "ferromagnetic", "kind_of_order_is_decided_in_this_method": false}, "notes_on_the_results": {"notes": ["In r²SCAN+U (U = 2.4 eV on Ni) the crystal is a metal. Here it's relaxed and cut without the U, which our slabs keep only for closed shells, or for magnets with a clear gap. The slab's d or f electrons may still have settled in other orbitals than the crystal's, which isn't checked directly.", "The remaining notes are on the crystal's structure and ground state.", "The crystal's relaxation moved far from the starting structure.", "The magnetic order is undecided, since the lowest states are too close to rank with confidence.", "A distortion to a lower symmetry strains the crystal by up to 1.7% and shifts atoms by up to 0.04 Å, which is averaged out in the structure that is given.", "The crystal's O₂ or O₃ groups have unpaired electrons, which r²SCAN spreads into a band. The superoxides of K, Rb and Cs are really insulators (Kováčik et al., 2012, arXiv:1206.1423), and this crystal may well be one too."]}, "run_times": {"this_property": ["The learned potential PET-OMat, first guess at the structure, which DFT may not use (32 atoms): 15 s on 4 vCPUs (AMD EPYC).", "The learned potential PET-OMat, screening and relaxations of candidate slabs, 4 runs: from 60 s (at most 96 atoms, 1 face) to 8.6 min (at most 143 atoms, 5 faces) on 16 vCPUs, summing to 18 min.", "r²SCAN relaxation in a fixed cell (64 atoms, 28 k-points, spin-polarised, cell with vacuum, 6 steps): 8 s on one H100 GPU.", "r²SCAN single point (64 atoms, 60 k-points, spin-polarised, cell with vacuum): 2.2 min on 16 vCPUs (AMD EPYC).", "r²SCAN single point (32 atoms, 660 k-points, spin-polarised): 9 s on one H100 GPU.", "r²SCAN relaxation in a fixed cell, 2 runs (spin-polarised, cell with vacuum): 5.0 min (64 atoms, 42 k-points, 10 steps) and 6.0 min (96 atoms, 28 k-points, 8 steps) on 16 vCPUs (AMD EPYC).", "r²SCAN single point, 4 runs (spin-polarised): from 2.6 min (32 atoms, 650 k-points) to 4.5 min (96 atoms, 50 k-points, cell with vacuum) on 16 vCPUs (AMD EPYC), summing to 14 min.", "Together these used 12 vCPU-hours and 17 s of an H100.", "These runs were for 3 cuts of its faces together."]}}